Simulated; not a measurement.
{"formula": "TbRhSn", "space_group": "P-62m", "property": "vacancy", "of": {"defect": "Sn vacancy", "charge": 0}, "method": {"name": "r²SCAN supercell, relaxed in a fixed cell", "program": "our DFT code", "known_error": "In 25 pure metals the vacancy's energy was 0.3 eV from the measured one on average and up to 1.1 eV off; no alloy or metallic compound was checked, and of magnetic compounds only two oxides, whose O vacancies were 0.3 and 0.9 eV too high."}, "notes": ["It is in a supercell of 54 atoms that repeats every 10.8 Å.", "The 4f electrons of Tb are held in the core, so their moments are left out, and their number can't change beside a vacancy.", "In the compound the chemical potential of Sn is at most its element's, and wherever it is lower, the vacancy costs less by as much.", "The values leave out spin–orbit coupling.", "The remaining notes are on the crystal's structure and ground state.", "Tb is calculated as trivalent, with its 4f electrons held in the core, so their moment and levels are left out. Its PAW file is pslibrary's, regenerated with an added f projector that was set by agreement with VASP.", "The ground state's values with spin–orbit coupling are our DFT code's without it, plus the changes that VASP finds in r²SCAN, since our DFT code can't add it with our PAW files that hold 4f electrons in the core."], "caution": "The crystal's structure or ground state is in some doubt; see the notes after the results.", "structure": {"cell": {"a": 7.524, "c": 3.852}, "sites": [["Tb", "3f", 0.4072, 0, 0], ["Rh", "1a", 0, 0, 0], ["Rh", "2d", "1/3", "2/3", 0.5], ["Sn", "3g", 0.7399, 0, 0.5]], "relaxed_in": "r²SCAN", "starting_structure": "a calculated one from the Materials Project"}, "values": {"formation_energy_with_its_atom_put_in_its_element_eV": 2.53, "the_same_with_no_atom_moved_eV": 2.74, "element_as": "grey Sn (space group Fd-3m)", "change_of_net_moment_without_4f_moments_muB": 0.0}, "ground_state": {"method": "r²SCAN", "program": "our DFT code", "energy_above_hull_meV_per_atom": 0, "magnetic_order_without_4f_moments": "none"}, "notes_on_the_results": {"notes": ["Relaxing moves the nearest atoms: 4 Rh by between 0.05 Å inwards and 0.18 Å outwards; 2 Tb by 0.04 Å inwards. The only distance that shortens by 0.4 Å or more, to under 3.6 Å, is Rh–Rh, from 3.85 to 3.41 Å.", "The vacancy is set against the supercell relaxed without it, which lies 0.08 eV under the undistorted crystal. A learned potential (PET-OMat) gave DFT its first guess. It also pushed the atoms around this vacancy to look for other minima, and the lowest that it reached in that way led DFT to a higher form. Also relaxed: the same site from a pushed guess, 0.52 eV higher (its largest move is Rh's 2.01 Å and its shortest new contact is Rh–Rh at 2.93 Å). That comparison is only on the relaxation's coarser k-points.", "The remaining notes are on the crystal's structure and ground state.", "Learned potentials relaxed some other structures of this formula and put them higher, and DFT didn't calculate them, so one may still be lower."]}, "run_times": {"this_property": ["The learned potential PET-OMat, relaxations of a supercell with a vacancy (53 atoms, 1 defect position): 23 s on 16 vCPUs (Intel Xeon).", "Our DFT code, r²SCAN relaxation in a fixed cell, 3 runs (3×3×3 k-mesh): from 3.3 min (54 atoms, 6 steps) to 4.6 min (53 atoms, 7 steps) on 16 vCPUs (Intel Xeon), summing to 12 min.", "Our DFT code, r²SCAN single point, 7 runs: from 69 s (53 atoms, 3×3×3 k-mesh) to 4.5 min (53 atoms, 175 k-points) on 16 vCPUs, summing to 21 min.", "Our DFT code, r²SCAN single point, 2 runs (9 atoms): 22 s (162 k-points) and 2.5 min (1,050 k-points) on 4 vCPUs.", "Together these used 9.1 vCPU-hours.", "Its runs, timed or not, include those on the perfect crystal, but not any shared ones behind its element's energy."]}}